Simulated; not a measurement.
{"series": "Core levels after adsorption of O on bare Al₂O₃", "what_changes": "its form and face", "about": "These values are gathered from the members' own records, and the series may have further members that aren't given here. A pair of members is compared in the methods that have both. The methods disagree on it if two put it in opposite orders, each by more than any stated margin, and it's otherwise too close to tell if one is within that margin. Signs are counted likewise. A percentage is null where the mean size is within the margin. Agreement between methods doesn't show that they're right.", "quantities": [{"quantity": "O 1s binding energy from the clean face's vacuum level, in eV", "methods_and_checks": ["Plane-wave PAW DFT in VASP 6.6.1, as the difference of total energies with and without a core hole, corrected on a surface for the hole's periodic images. Each functional takes the same structure, which r²SCAN+rVV10 in our DFT code relaxed, mostly from a learned potential's proposal. Each element's binding energies are tied to one measured line, so the functionals' agreement on their size shows little, and it's their changes between members that test them. The runs have a frozen core, and on our test molecules r²SCAN's 2p shifts of Al, Si, P and S were on average 6 to 7% larger than all-electron PySCF's, by up to 0.6 eV, and some metals' were off by as large a share or more. A small shift whose initial- and final-state parts nearly cancel can be off by a larger one. A member with unlike atoms of an element gives the sort that its note names. Unless the quantity names an element, that atom can be of another element from one member to the next, as the one that binds comes first. Outside metals each face has its own zero, its vacuum level, so a change of binding energy between faces includes that of their potentials, and spectra wouldn't show it as it stands. Members can differ in their site and coverage, and their own records have the known errors."], "members": [{"member": "bare α-Al₂O₃(0001)", "note": "1s of O, bonded to O and Al of the surface; its own record has a doubt. Its energy was slow to settle, probably as electrons drifted into a level that the hole pulls down, so every functional's value may include some or all of that transfer.", "HSE06": 536.92, "PBEsol": 536.45}, {"member": "bare amorphous Al₂O₃", "note": "1s of O, bonded to O and Al of the surface; its own record has a doubt. Its energy was slow to settle, probably as electrons drifted into a level that the hole pulls down, so every functional's value may include some or all of that transfer. Its values, but for PBEsol's, are from a second start, which stops sooner, with less transfer of electrons, and where a transfer is real the first may be the better.", "HSE06": 537.48}]}, {"quantity": "shift from the substrate's own line, of a surface atom that the species has changed, in eV", "methods_and_checks": ["Plane-wave PAW DFT in VASP 6.6.1, as the difference of total energies with and without a core hole, corrected on a surface for the hole's periodic images. Each functional takes the same structure, which r²SCAN+rVV10 in our DFT code relaxed, mostly from a learned potential's proposal. Each element's binding energies are tied to one measured line, so the functionals' agreement on their size shows little, and it's their changes between members that test them. The runs have a frozen core, and on our test molecules r²SCAN's 2p shifts of Al, Si, P and S were on average 6 to 7% larger than all-electron PySCF's, by up to 0.6 eV, and some metals' were off by as large a share or more. A small shift whose initial- and final-state parts nearly cancel can be off by a larger one. A member with unlike atoms of an element gives the sort that its note names. Unless the quantity names an element, that atom can be of another element from one member to the next, as the one that binds comes first. Outside metals each face has its own zero, its vacuum level, so a change of binding energy between faces includes that of their potentials, and spectra wouldn't show it as it stands. Members can differ in their site and coverage, and their own records have the known errors."], "members": [{"member": "bare α-Al₂O₃(0001)", "note": "1s of surface O bonded to 3 Al, and to O of the species; its own record has a doubt. Its energy was slow to settle, probably as electrons drifted into a level that the hole pulls down, so every functional's value may include some or all of that transfer.", "r²SCAN": 2.42, "HSE06": 2.56, "PBEsol": 2.45}, {"member": "bare amorphous Al₂O₃", "note": "1s of surface O bonded to 2 Al, and to O of the species; its own record has a doubt. Its energy was slow to settle, probably as electrons drifted into a level that the hole pulls down, so every functional's value may include some or all of that transfer. Its values, but for PBEsol's, are from a second start, which stops sooner, with less transfer of electrons, and where a transfer is real the first may be the better.", "HSE06": 1.28, "PBEsol": 1.36}]}]}